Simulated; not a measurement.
{"formula": "MgPt5Si", "space_group": "P4/mmm", "property": "optical response and colour of a metal", "method": {"name": "r²SCAN", "program": "dft", "known_error": "In our tests on 21 metals, its reflectance near 633 nm missed the measured one by 4 percentage points in the median, but by 19 to 28 in copper, TiN and AuAl₂, and in an earlier test by 38 in VN."}, "notes": ["The spectrum is that of independent particles, without local fields or spin–orbit coupling. The free electrons' damping isn't calculated, but taken as 0.1 eV. The transitions between bands are smeared by 0.1 eV, and their lifetimes, which would smooth peaks and dips, are left out.", "A reflectance is a flat surface's at normal incidence, and the colour is that of its mirror reflection in daylight. They and ε are means over polarisations. The film is free-standing and has that mean ε, and the sunlight is AM1.5G. The sphere is far smaller than the wavelength, and a value for a range is a mean over photon energy. The dip is the lowest clear local minimum from 390 to 750 nm, and its place is only rough.", "The lowest plasmon is taken as the first energy at which ε₁ rises through zero with an ε₂ under 2, or under 5 if that zero is sharp. The strongest peak of energy loss can lie far higher. Over 8 eV ε₁ often grazes zero, so the plasmon can be many eV wide, and another zero could have counted. Its energy hasn't been tested against measurement."], "values": {"unscreened_plasma_energy_of_free_electrons_eV": 5.43, "polarisation_of_plasmon_and_onset": "none, as they are those of the mean ε", "lowest_plasmon_eV": 19.15, "interband_onset_eV": null, "reflectance_percent": {"450 nm": 62, "550 nm": 59, "633 nm": 56, "650 nm": 58}, "permittivity_at_633_nm": {"ε1": -0.61, "ε2": 23}, "dip_in_reflectance": {"wavelength_nm": 620, "reflectance_percent": 56}, "interband_ε2": {"0.5 eV": 31, "0.75 eV": 40, "1 eV": 35, "1.25 eV": 30, "1.5 eV": 31, "2 eV": 23, "3 eV": 15, "5 eV": 6.4}, "plasmonic_quality_−ε1/ε2_at_633_nm": 0.03, "colour_CIELAB": {"L*": 81, "a*": -2, "b*": -3, "C*": 3}, "sunlight_absorbed_by_an_opaque_piece_percent": 37, "daylight_through_a_10_nm_film_percent": 17, "width_of_hyperbolic_range_eV": 0.0, "absorption_of_a_small_sphere_in_water_um2_per_um3": {"400 to 700 nm": 12, "700 to 1350 nm": 4.6}, "mean_interband_ε2_from_800_to_2500_nm": 34}, "structure": {"cell": {"a": 3.912, "c": 7.03}, "sites": [["Mg", "1a", 0, 0, 0], ["Pt", "1c", 0.5, 0.5, 0], ["Pt", "4i", 0, 0.5, 0.2914], ["Si", "1d", 0.5, 0.5, 0.5]], "relaxed_in": "r²SCAN", "starting_structure": "a calculated one, made by putting other elements into a structure from the Materials Project or the Crystallography Open Database and relaxing it with the learned potential PET-OMat"}, "ground_state": {"method": "r²SCAN", "program": "dft", "energy_above_hull_meV_per_atom": 11, "magnetic_order": "none"}, "notes_on_the_results": {"notes": ["The free electrons' plasma energy is 5.43 eV (5.4 across c and 5.5 along c). The mean ε₁ first rises through zero at 1.99 eV, but with an ε₂ of 24 that is too damped to count as a plasmon. The lowest zero that is sharp, or has little loss, is the plasmon at 19.15 eV.", "The mean ε₂ of the transitions between bands is already over 1 at 0.3 eV, the lowest energy that is looked at, so no onset is given. A clear window, in which it stays under 1 just above the plasmon, is looked for only where the plasmon lies under 5 eV.", "At 633 nm, by axis, ε is 0.78 + 22i across c and −3.4 + 26i along c. Depending on the polarisation, it reflects 55% across c and 60% along c, a contrast of 5 points.", "The absorption of a small sphere of it in water has no strong, clear peak between 0.5 and 5 eV, but rises to 75 μm² per μm³ by 5 eV. The sphere's plasmon needs ε₁ near −3.5 and a small ε₂.", "From 7.20 eV to 8 eV, the highest that is looked at, ε₁ is negative for one polarisation and positive for another, and that is the widest of several such stretches. But to count as hyperbolic it has to be larger in size than ε₂ in both, and no such range is 0.05 eV wide. Within that stretch it comes nearest at 7.45 eV, where ε is −0.38 + 4.7i across c and 0.40 + 4.9i along c."]}, "run_times": {"this_property": ["r²SCAN single point with independent-particle optics (7 atoms, 512 k-points, 59 empty bands, k·p interpolation between the k-points): 9.8 min on 4 vCPUs (AMD EPYC)."]}}